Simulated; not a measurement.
{"formula": "In6SnBi", "space_group": "P4/mmm", "property": "Bader charges", "method": {"name": "r²SCAN, with Bader's analysis of the density", "program": "our DFT code", "known_error": "In our tests on over 100 crystals, our DFT code's and VASP's mean charges of an element differed by 0.01 e in the median, and by about 0.3 e at most, in perchlorates, where our DFT code's match a calculation with all the electrons."}, "notes": ["Sites are numbered by element in the order of the structure's list, and are given only where an element's atoms differ by 0.05 e or more.", "A Bader charge is not an oxidation state: in a salt it's usually smaller, and in an alloy it also counts how the atoms share the space.", "Our own script averages the atoms' charges, and gives any maximum of the density on a bond between two like atoms of a non-metal or metalloid to those atoms.", "Electrons between the atoms, as in an electride, count as an atom's unless the density has a maximum there.", "The values leave out spin–orbit coupling.", "The remaining notes are on the crystal's structure and ground state.", "r²SCAN puts grey tin, the reference for Sn, about 0.1 eV per atom too far below white tin, the metal (against the real difference in Mehl et al., arXiv:2010.07168). So a metal's formation energy can be about 0.1 eV too high for each Sn atom, as our fit to measured intermetallics also finds, with a wide scatter. That changes its energy above the hull only where elemental Sn is a competing phase."], "structure": {"cell": {"a": 6.412, "c": 5.356}, "sites": [["In", "2e", 0, 0.5, 0.5], ["In", "4j", 0.2478, 0.2478, 0], ["Sn", "1b", 0, 0, 0.5], ["Bi", "1d", 0.5, 0.5, 0.5]], "relaxed_in": "r²SCAN", "starting_structure": "a calculated one from the Alexandria database"}, "values": {"mean_charges_e": {"In": 0.08, "Sn": -0.18, "Bi": -0.28}, "charges_of_unlike_sites_e": {"In1": 0.12, "In2": 0.05}, "mean_basin_volumes_Å3": {"In": 26.4, "Sn": 29.7, "Bi": 32.1}}, "ground_state": {"method": "r²SCAN", "program": "our DFT code", "energy_above_hull_meV_per_atom": 90, "magnetic_order": "none"}, "notes_on_the_results": {"notes": ["The remaining notes are on the crystal's structure and ground state.", "The crystal's relaxation began in space group Cmmm with 8 atoms in the primitive cell, and ended within 0.03 Å of the higher symmetry of space group P4/mmm.", "Started from a learned potential's guess instead, DFT relaxes the crystal into another form, with space group Cmmm and 27.54 Å³ per atom, which is 4 meV per atom lower."]}, "run_times": {"this_property": ["Our DFT code, r²SCAN single point with Bader charges (8 atoms, 448 k-points): 20 s on 4 vCPUs (AMD EPYC)."]}}